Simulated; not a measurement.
{"formula": "YVCo2Sb2", "space_group": "Pmn2_1", "property": "band gap", "method": {"name": "HSE06, without phonons or spin–orbit coupling, but for the values that name the coupling", "program": "dft", "known_error": "In our tests on eight compounds of Cr, Fe, Co or Ni without moments, HSE06's gap was always wider than the measured one, by 0.5 to 2.3 eV, about as much as it lay above plain r²SCAN's."}, "notes": ["HSE06's band edges were sought on its k-mesh, at points where the ground state's bands lie at or near their edges, and where its own levels pointed to a narrower gap. So a place that symmetry doesn't fix is usually taken from those bands, and is only rough.", "The change that spin–orbit coupling makes to the gap is from HSE06 made self-consistent with it.", "Coordinates of k are in the reciprocal axes of the conventional cell.", "The remaining notes are on the crystal's structure and ground state.", "r²SCAN puts the magnetic metals Cr, Fe and Co too low in energy beside many of their compounds, so one that has been made can seem unstable, most of all where that element is among its competing phases."], "structure": {"cell": {"a": 4.255, "b": 8.574, "c": 6.067}, "sites": [["Y", "2a", 0, 0.1205, 0], ["V", "2a", 0, 0.6178, 0.0255], ["Co", "2a", 0, 0.3943, 0.275], ["Co", "2a", 0, 0.8294, 0.2239], ["Sb", "2a", 0, 0.1454, 0.4991], ["Sb", "2a", 0, 0.6165, 0.5311]], "relaxed_in": "r²SCAN", "starting_structure": "a calculated one from the Open Quantum Materials Database"}, "values": {"band_gap_eV": 1.28, "gap_type": "indirect", "valence_top_at": "near k = (0, 0, 0.47)", "conduction_bottom_at": "zone-boundary point k = (0.5, 0, 0)", "least_direct_gap_eV": 1.34, "least_direct_gap_at": "Γ", "band_gap_with_spin_orbit_eV": 1.26, "least_direct_gap_with_spin_orbit_eV": 1.31}, "ground_state": {"method": "r²SCAN", "program": "dft", "energy_above_hull_meV_per_atom": 118, "band_gap_eV": 0.78, "band_gap_with_spin_orbit_eV": 0.77, "magnetic_order": "none"}, "run_times": {"this_property": ["HSE06 single point with band energies, 2 runs (12 atoms): 18 s (16 k-points, bands at 1 k-point) and 51 s (108 k-points, bands at 8 k-points) on 16 vCPUs (AMD EPYC).", "HSE06+SOC single point with band energies (12 atoms, 16 k-points, bands at 1 k-point): 2.2 min on 16 vCPUs (Intel Xeon).", "Together these used 54 vCPU-minutes."]}}